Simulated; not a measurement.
{"formula": "Mg5ZnSn4", "space_group": "P4/mmm", "property": "optical response and colour of a metal", "method": {"name": "r²SCAN", "program": "dft", "known_error": "In our tests on 21 metals, its reflectance near 633 nm missed the measured one by 4 percentage points in the median, but by 19 to 28 in copper, TiN and AuAl₂, and in an earlier test by 38 in VN."}, "notes": ["The spectrum is that of independent particles, without local fields or spin–orbit coupling. The free electrons' damping isn't calculated, but taken as 0.1 eV. The transitions between bands are smeared by 0.1 eV, and their lifetimes, which would smooth peaks and dips, are left out.", "A reflectance is a flat surface's at normal incidence, and the colour is that of its mirror reflection in daylight. They and ε are means over polarisations. The film is free-standing and has that mean ε, and the sunlight is AM1.5G. The sphere is far smaller than the wavelength, and a value for a range is a mean over photon energy. The dip is the lowest clear local minimum from 390 to 750 nm, and its place is only rough.", "The lowest plasmon is taken as the first energy at which ε₁ rises through zero with an ε₂ under 2, or under 5 if that zero is sharp. The strongest peak of energy loss can lie far higher. Over 8 eV ε₁ often grazes zero, so the plasmon can be many eV wide, and another zero could have counted. Its energy hasn't been tested against measurement.", "The remaining notes are on the crystal's structure and ground state.", "r²SCAN puts grey tin, the reference for Sn, about 0.1 eV per atom too far below white tin, the metal (against the real difference in Mehl et al., arXiv:2010.07168). So a metal's formation energy can be about 0.1 eV too high for each Sn atom, as our fit to measured intermetallics also finds, with a wide scatter. That changes its energy above the hull only where elemental Sn is a competing phase."], "caution": "The crystal's structure or ground state is in some doubt; see the notes after the results.", "structure": {"cell": {"a": 3.63, "c": 17.055}, "sites": [["Mg", "1a", 0, 0, 0], ["Mg", "2g", 0, 0, 0.2099], ["Mg", "2g", 0, 0, 0.4136], ["Zn", "1d", 0.5, 0.5, 0.5], ["Sn", "2h", 0.5, 0.5, 0.1045], ["Sn", "2h", 0.5, 0.5, 0.3135]], "relaxed_in": "r²SCAN", "starting_structure": "a calculated one from the Alexandria database"}, "values": {"unscreened_plasma_energy_of_free_electrons_eV": 9.56, "least_unscreened_plasma_energy_over_polarisations_eV": 8.51, "polarisation_of_plasmon_and_onset": "across c", "lowest_plasmon_eV": 13.01, "interband_onset_eV": null, "reflectance_percent": {"450 nm": 76, "550 nm": 83, "633 nm": 85, "650 nm": 86}, "permittivity_at_633_nm": {"ε1": -20, "ε2": 9.9}, "dip_in_reflectance": {"wavelength_nm": 510, "reflectance_percent": 54}, "interband_ε2": {"0.5 eV": 94, "0.75 eV": 26, "1 eV": 9.4, "1.25 eV": 7.4, "1.5 eV": 7.6, "2 eV": 9.1, "3 eV": 10, "5 eV": 1.5}, "plasmonic_quality_−ε1/ε2_at_633_nm": 2.0, "colour_CIELAB": {"L*": 91, "a*": 8, "b*": 4, "C*": 8}, "sunlight_absorbed_by_an_opaque_piece_percent": 13, "daylight_through_a_10_nm_film_percent": 28, "width_of_hyperbolic_range_eV": 0.0, "absorption_of_a_small_sphere_in_water_um2_per_um3": {"400 to 700 nm": 10, "700 to 1350 nm": 0.68}, "mean_interband_ε2_from_800_to_2500_nm": 21}, "ground_state": {"method": "r²SCAN", "program": "dft", "energy_above_hull_meV_per_atom": 167, "magnetic_order": "none"}, "notes_on_the_results": {"notes": ["The free electrons' plasma energy is 9.56 eV (10.0 across c and 8.5 along c). The plasmon is given for light polarised across c, where the crystal conducts best. That polarisation's ε₁ first rises through zero at 2.45 eV, but with an ε₂ of 7.8 that is too damped to count as a plasmon. The lowest zero that is sharp, or has little loss, is the plasmon at 13.01 eV.", "Up to 8 eV, the mean ε₂ of the transitions between bands has local peaks of 20 at 2.7 eV and 9.5 at 3.6 eV. For light polarised across c, the ε₂ of the transitions between bands is already over 1 at 0.3 eV, the lowest energy that is looked at, so no onset is given. A clear window, in which it stays under 1 just above the plasmon, is looked for only where the plasmon lies under 5 eV.", "At 633 nm, by axis, ε is −21 + 5.2i across c and −18 + 19i along c. Depending on the polarisation, it reflects 91% across c and 74% along c, a contrast of 17 points.", "Between 0.5 and 5 eV, a small sphere of it in water absorbs with its most prominent peak at 2.38 eV, where its cross-section for each volume is 36 μm² per μm³ and ε is −4.5 + 4.7i for the polarisation that absorbs most. By 5 eV that cross-section has risen further, to 78. The sphere's plasmon needs ε₁ near −3.5 and a small ε₂.", "From 2.45 eV to 2.60 eV, ε₁ is negative for one polarisation and positive for another. But to count as hyperbolic it has to be larger in size than ε₂ in both, and no such range is 0.05 eV wide. Within that stretch it comes nearest at 2.52 eV, where ε is 3.2 + 15i across c and −25 + 10i along c.", "The remaining notes are on the crystal's structure and ground state.", "Started from a learned potential's guess instead, DFT relaxes the crystal into another form, with space group P4/mmm and 22.28 Å³ per atom, which is 32 meV per atom lower, and which the energy above the hull doesn't count."]}, "run_times": {"this_property": ["r²SCAN single point with independent-particle optics (10 atoms, 288 k-points, 129 bands, k·p interpolation between the k-points): 1.9 min on 4 vCPUs (Intel Xeon)."]}}